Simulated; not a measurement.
{"formula": "TmAu2", "space_group": "I4/mmm", "property": "relaxed structure and ground state", "method": {"name": "BLYP", "program": "our DFT code", "in_general": "The crystal is relaxed with density functional theory in our DFT code, a plane-wave PAW code, using BLYP, a GGA functional, with spin. DFT starts from a learned potential's guess (PET-MAD or PET-OMat) where that lies near the starting structure, and from the starting structure too where the guess goes far. A few collinear magnetic orders are tried wherever a moment survives, and the relaxation keeps the starting symmetry unless such an order lowers it. All this is at 0 K, for perfectly ordered crystals, without zero-point energy, spin–orbit coupling, a Hubbard U or long-range dispersion forces.", "caveats": ["Holding 4f in the core can leave false steps in formation energy against La and Lu, which keep it in the valence. We haven't measured them in BLYP. A frozen 4f shell overstates the lanthanides' contraction. In our r²SCAN tests against measured cells, insulators' volumes were typically 2% too large with Pr or Nd and 1 to 2% too small with Dy to Tm, against 0.5% too large with Y, La or Lu.", "Our PAW files hold the 4f electrons of Tm in the core, as those of a trivalent ion, so its 4f moments and levels are left out unless a method treats that shell by name."]}, "notes": ["Tm is calculated as trivalent, with its 4f electrons held in the core, so their moment and levels are left out. Its PAW file is pslibrary's, regenerated by Quantum ESPRESSO 7.5's atomic code with an added f projector that was set by agreement with VASP.", "Holding 4f in the core can leave false steps in formation energy against La and Lu, which keep it in the valence. We haven't measured them in BLYP. A frozen 4f shell overstates the lanthanides' contraction. In our r²SCAN tests against measured cells, insulators' volumes were typically 2% too large with Pr or Nd and 1 to 2% too small with Dy to Tm, against 0.5% too large with Y, La or Lu."], "values": {"volume_Å3_per_atom": 21.87, "density_g_per_cm3": 14.25, "formation_energy_eV_per_atom": -0.971, "band_gap_eV": 0.0, "magnetic_order_without_4f_moments": "none"}, "structure": {"cell": {"a": 3.795, "c": 9.109}, "sites": [["Tm", "2a", 0, 0, 0], ["Au", "4e", 0, 0, 0.3377]], "relaxed_in": "BLYP", "starting_structure": "a measured one from the Crystallography Open Database", "before_relaxation": {"space_group": "I4/mmm", "cell": {"a": 3.644, "c": 8.896}, "sites": [["Tm", "2a", 0, 0, 0], ["Au", "4e", 0, 0, 0.333]]}}, "measured": ["Measured at an unlisted temperature: a = 3.644 Å and c = 8.896 Å (Atoji, The Journal of Chemical Physics, 1970; COD 1510472). The relaxed volume is 11.1% larger. In the measured cell, the relaxed fractional coordinates put every atom within 0.05 Å of its measured place."], "notes_on_the_results": {"notes": ["Relaxed TmAu₂: space group I4/mmm, 3 atoms in the primitive cell, 21.87 Å³ per atom, 14.25 g/cm³", "Neighbours: Tm has 10 Au (8 at 3.06 and 2 at 3.08 Å). Au has 5 Au (1 at 2.96 and 4 at 3.12 Å) and 5 Tm (4 at 3.06 and 1 at 3.08 Å). The shortest Tm–Tm distance is 3.80 Å.", "Formation energy: −0.971 eV per atom, from hcp Tm (space group P6_3/mmc) and fcc Au (space group Fm-3m).", "Magnetism: no moments. No lower state came from starting with parallel spins. Tm's 4f moment is left out, since its 4f electrons are held in the core.", "Band gap (BLYP): none, so it is a metal. The density of states at the Fermi level, averaged over about 0.1 eV, is 0.37 per eV per atom."]}, "run_times": {"this_calculation": ["Our DFT code, BLYP single point, 4 runs (3 atoms): from 2 s (512 k-points, light settings) to 14 s (512 k-points, spin-polarised, light settings) on 4 vCPUs, summing to 21 s.", "Our DFT code, BLYP relaxation, 2 runs (3 atoms): 35 s (600 k-points, 8 steps) and 37 s (3,200 k-points, 7 steps) on 4 vCPUs.", "Our DFT code, BLYP single point with band energies (3 atoms, 864 k-points, bands at 278 k-points): 5 s on 4 vCPUs (AMD EPYC).", "Together these used 6.5 vCPU-minutes."]}}